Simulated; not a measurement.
{"formula": "BaCu2Ga3", "space_group": "P6/mmm", "property": "electric field gradients and quadrupole couplings", "method": {"name": "r²SCAN", "program": "dft", "known_error": "In our tests on 74 crystals, 83 quadrupole couplings of various elements lay typically 10% from the measured ones, and within 25% four times in five, though small ones can be far off."}, "notes": ["The gradients are for atoms at rest. Vzz is the tensor's principal value of largest size. A coupling is the size of eQVzz/h, for the isotope's tabulated quadrupole moment Q (Stone, IAEA, INDC(NDS)-0833, 2021)."], "caution": "Some of these results are doubtful; see the notes after them.", "structure": {"cell": {"a": 5.615, "c": 4.135}, "sites": [["Ba", "1a", 0, 0, 0], ["Cu", "2c", "1/3", "2/3", 0], ["Ga", "3g", 0.5, 0, 0.5]], "relaxed_in": "r²SCAN", "starting_structure": "a calculated one from the Alexandria database"}, "values": {"sites": {"Ba": {"Vzz_1e21_V_per_m2": 8.09, "asymmetry": 0.0, "isotope": "137Ba", "quadrupole_coupling_size_MHz": 46.2, "highest_NQR_line_MHz": 23.1}, "Cu": {"Vzz_1e21_V_per_m2": -1.32, "asymmetry": 0.0, "Vzz_axis": "along c", "isotope": "63Cu", "quadrupole_coupling_size_MHz": 7.0, "highest_NQR_line_MHz": 3.5}, "Ga": {"Vzz_1e21_V_per_m2": -4.67, "asymmetry": 0.26, "isotope": "69Ga", "quadrupole_coupling_size_MHz": 19.3, "highest_NQR_line_MHz": 9.76}}}, "ground_state": {"method": "r²SCAN", "program": "dft", "energy_above_hull_meV_per_atom": 96, "magnetic_order": "none"}, "notes_on_the_results": {"notes": ["By Löwdin's projections, Cu's d orbitals hold 9.72 electrons, and dxy + dx²−y² − (dxz + dyz)/2 − dz² is +0.06, with z along the axis of Vzz. These counts move charge from anions to cations, so they compare only between sites with like neighbours, and to about 0.03 electron. A positive imbalance makes Vzz more positive, but uneven p orbitals, which aren't counted, often outweigh it.", "At Ba and Ga, a coarser mesh of k-points may change the gradient by up to a quarter, or by 0.04 × 10²¹ V/m² where it is small.", "The remaining notes are on the crystal's structure and ground state.", "The crystal lies 96 meV per atom above another structure of this formula, one from OQMD in space group Cmcm."]}, "run_times": {"this_property": ["r²SCAN single point with electric field gradients (6 atoms, 4,500 k-points): 22 s on 16 vCPUs (Intel Xeon).", "r²SCAN single point with electric field gradients (6 atoms, 2,160 k-points): 35 s on 4 vCPUs (Intel Xeon).", "r²SCAN single point (6 atoms, 972 k-points): 12 s on 4 vCPUs (AMD EPYC).", "Together these used 9.0 vCPU-minutes."]}}